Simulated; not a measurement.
{"formula": "Mo3Cr5", "space_group": "Cmmm", "property": "magnetic ground state among collinear orders", "method": {"name": "r²SCAN", "program": "dft", "known_error": "On metals of V to Ni other than oxides and halides in our tests, it told rightly whether a magnet has a net moment or is an antiferromagnet in 82 of 96, made strong magnets' net moments 14% too large on average, and gave moments to 13 of 22 that have no magnetic order. Its competing phases and elements may have used any of our builds. Put on one zero, their energies agreed within 0.13 meV per atom in nine of ten, but about one magnetic run in fifty ended in another state."}, "notes": ["The moments are spins alone, and a site's is that within a sphere whose radius is about 0.4 of its atom's shortest bond.", "A label such as Mo1 counts that element's sites, in the structure's order.", "Moments that are too large can reverse the polarisation's sign, as they do in iron.", "r²SCAN puts the magnetic metals Cr, Fe and Co too low in energy beside many of their compounds, so one that has been made can seem unstable, most of all where that element is among its competing phases.", "In our tests r²SCAN made most magnetic metals' net moments too large, a few by over half. A weak moment can be several times too large, and even a large one may not be real.", "r²SCAN's large moments on Cr made several metals' volumes over 5% too large in our tests."], "caution": "Some of these results are doubtful; see the notes after them.", "values": {"magnetic_order": "ferrimagnetic", "kind_of_order_is_decided_in_this_method": true, "net_moment_μB_per_formula_unit": 0.39, "magnetisation_T": 0.042, "site_moments_μB": {"Mo1": -0.87, "Mo2": -0.86, "Cr1": -2.56, "Cr2": 1.53, "Cr3": 1.53}, "spin_polarisation_at_fermi_level_percent": -4, "list_of_orders": [{"order": "the ground state's order (spins opposed in all of the Cr1–Cr2 pairs at 2.61 Å and all of the Cr1–Cr3 pairs at 2.61 Å)", "energy_meV_per_magnetic_atom": -172}, {"order": "spins opposed in all of the Cr1–Cr2 pairs at 2.61 Å (1.0 to 1.9 μB on only 3/5 of the Cr)", "energy_meV_per_magnetic_atom": -28}, {"order": "spins opposed in all of the Cr1–Cr3 pairs at 2.61 Å (1.0 to 1.8 μB on only 3/5 of the Cr)", "energy_meV_per_magnetic_atom": -23}, {"order": "no moments", "energy_meV_per_magnetic_atom": 0}]}, "structure": {"cell": {"a": 6.013, "b": 8.513, "c": 4.253}, "sites": [["Mo", "2a", 0, 0, 0], ["Mo", "4j", 0, 0.2545, 0.5], ["Cr", "2b", 0.5, 0, 0], ["Cr", "4e", 0.25, 0.25, 0], ["Cr", "4h", 0.2496, 0, 0.5]], "relaxed_in": "r²SCAN", "starting_structure": "a calculated one from the Alexandria database"}, "ground_state": {"method": "r²SCAN", "program": "dft", "energy_above_hull_meV_per_atom": 152}, "notes_on_the_results": {"notes": ["By their coarse meshes of k-points, the list's energies can be several meV off.", "The polarisation is averaged over about 0.1 eV, and is negative since it favours the minority spin.", "Spins are opposed in all of the Cr1–Cr2 pairs at 2.61 Å and in all of the Cr1–Cr3 pairs at 2.61 Å.", "This is the lowest state found from 33 collinear starts. The list's distances and energies, per Cr, are from rougher runs with fewer k-points, on one structure close to the final one. With the two compared states relaxed and with the full k-points, this state lies 136 meV per Cr below the state without moments."]}}